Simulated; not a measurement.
{"formula": "Sr2Ru2Ga2C", "space_group": "C2/m", "property": "optical response and colour of a metal", "method": {"name": "r²SCAN", "program": "dft", "known_error": "In our tests on 21 metals, its reflectance near 633 nm missed the measured one by 4 percentage points in the median, but by 19 to 28 in copper, TiN and AuAl₂, and in an earlier test by 38 in VN."}, "notes": ["The spectrum is that of independent particles, without local fields or spin–orbit coupling. The free electrons' damping isn't calculated, but taken as 0.1 eV. The transitions between bands are smeared by 0.1 eV, and their lifetimes, which would smooth peaks and dips, are left out.", "A reflectance is a flat surface's at normal incidence, and the colour is that of its mirror reflection in daylight. They and ε are means over polarisations. The film is free-standing and has that mean ε, and the sunlight is AM1.5G. The sphere is far smaller than the wavelength, and a value for a range is a mean over photon energy.", "The lowest plasmon is taken as the first energy at which ε₁ rises through zero with an ε₂ under 2, or under 5 if that zero is sharp. The strongest peak of energy loss can lie far higher. Over 8 eV ε₁ often grazes zero, so the plasmon can be many eV wide, and another zero could have counted. Its energy hasn't been tested against measurement."], "values": {"unscreened_plasma_energy_of_free_electrons_eV": 2.9, "least_unscreened_plasma_energy_over_polarisations_eV": 1.96, "polarisation_of_plasmon_and_onset": "in the direction in which the crystal conducts best", "lowest_plasmon_eV": 13.58, "interband_onset_eV": null, "reflectance_percent": {"450 nm": 45, "550 nm": 43, "633 nm": 44, "650 nm": 45}, "permittivity_at_633_nm": {"ε1": 1.5, "ε2": 13}, "interband_ε2": {"0.5 eV": 39, "0.75 eV": 27, "1 eV": 19, "1.25 eV": 17, "1.5 eV": 15, "2 eV": 13, "3 eV": 9.6, "5 eV": 5.1}, "colour_CIELAB": {"L*": 72, "a*": 0, "b*": -1, "C*": 1}, "sunlight_absorbed_by_an_opaque_piece_percent": 52, "daylight_through_a_10_nm_film_percent": 35, "width_of_hyperbolic_range_eV": 0.0, "absorption_of_a_small_sphere_in_water_um2_per_um3": {"400 to 700 nm": 18, "700 to 1350 nm": 7.7}, "mean_interband_ε2_from_800_to_2500_nm": 22}, "structure": {"cell": {"a": 11.515, "b": 4.34, "c": 7.595, "beta": 130.02}, "sites": [["Sr", "4i", 0.4384, 0, 0.6968], ["Ru", "4i", 0.1901, 0, 0.0838], ["Ga", "4i", 0.1806, 0, 0.7453], ["C", "2a", 0, 0, 0]], "relaxed_in": "r²SCAN", "starting_structure": "a calculated one from the Alexandria database"}, "ground_state": {"method": "r²SCAN", "program": "dft", "energy_above_hull_meV_per_atom": 0, "magnetic_order": "none"}, "notes_on_the_results": {"notes": ["The free electrons' plasma energy is 2.90 eV (3.6 at 14° from a, 2.9 along b and 2.0 at 26° from c). The plasmon is given for light polarised in the direction in which the crystal conducts best. That polarisation's ε₁ first rises through zero at 1.09 eV, but with an ε₂ of 21 that is too damped to count as a plasmon. The lowest zero that is sharp, or has little loss, is the plasmon at 13.58 eV.", "For light polarised in the direction in which the crystal conducts best, the ε₂ of the transitions between bands is already over 1 at 0.3 eV, the lowest energy that is looked at, so no onset is given. A clear window, in which it stays under 1 just above the plasmon, is looked for only where the plasmon lies under 5 eV.", "At 633 nm, by axis, ε is −2.3 + 17i along b, 1.4 + 14i nearly perpendicular to the bc plane and 5.4 + 9.0i at 3° from c. Depending on the polarisation, the reflectance runs from 32 to 54%, a contrast of 22 points.", "The absorption of a small sphere of it in water has no strong, clear peak between 0.5 and 5 eV, but rises to 66 μm² per μm³ by 5 eV. The sphere's plasmon needs ε₁ near −3.5 and a small ε₂.", "From 1.80 eV to 8 eV, the highest that is looked at, ε₁ is negative for one polarisation and positive for another, and that is the widest of several such stretches. But to count as hyperbolic it has to be larger in size than ε₂ in both, and no such range is 0.05 eV wide. Within that stretch it comes nearest at 2.56 eV, where ε is −4.5 + 9.8i along b and 7.9 + 7.3i nearly perpendicular to the ab plane."]}, "run_times": {"this_property": ["r²SCAN single point with independent-particle optics (7 atoms, 400 k-points, 104 bands, k·p interpolation between the k-points): 1.7 min on 4 vCPUs (AMD EPYC)."]}}